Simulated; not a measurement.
{"material": "amorphous SiO₂/largely crystalline HfO₂ with an oxide layer of Nb", "family": "dipole layers between amorphous silica and largely crystalline hafnia", "design": {"dopant": "Nb", "codopant": null, "share": 50}, "added_cations_1e14_per_cm2": {"Nb": 7.26}, "method": "Learned potentials made this structure. NEP89 quenched the two films, and PET-MAD relaxed them, and then, with every mass set to 25 u, melted the middle of the stack at 5000 K, held it at 3200 K for 4.5 ps, cooled it to 1400 K in 9 ps and then to 100 K, and relaxed it. r²SCAN at 500 eV (PAW, Γ point, dipole correction) then relaxed it for up to 12 steps, towards 0.12 eV/Å. Atoms tagged 0 stayed where the potentials put them, and those tagged 2 moved as one body. The undoped stacks' and crystalline oxides' values were calculated beforehand in the DFT code, with the same PAW files. A threshold shift is the vacuum step of a blank, which is the same stack with a layer of HfO₂, less this stack's.", "check_against_measurements": "This method missed its check: for six elements, differences between mean shifts were 0.32 V off, where 0.25 was allowed and predicting no change gives 0.44. That supports a large change's direction, and not its size. The other quantities are unchecked. No measured shift was compared for Nb.", "limits": "There is no silicon channel, gate metal or fixed charge, and the layer was put at the interface by hand. The potentials have no explicit long-range electrostatics. PET-MAD's energies favour large dipoles more than r²SCAN's do, so it probably exaggerates differences between layers. The slab's free faces can set its gap. The melt's height is fixed by an assumed volume for each oxide, which the added thickness mostly repeats.", "note": "This is one small glass. Its step scatters from glass to glass by 0.6 to 1.2 V, depending on the layer, so only the mean of many is a prediction. A state's shares are as the DFT code divides it among the atoms, and another division would give other shares.", "zero_of_the_shifts": "The blank only adds HfO₂ to HfO₂, which should shift nothing, yet its vacuum step lies 0.26 ± 0.05 V from that of the stack with no layer, for an unknown cause. So the zero of these shifts is unsure by about that much, and those from the blank were mostly more negative than the measured ones. This layer's mean shift is negative from the blank and positive from the stack with no layer, so the calculation doesn't show which way it moves a threshold.", "threshold_shift_of_all_cells_V": {"mean": -0.194, "standard_error": 0.054, "cells": 128, "mean_from_the_stack_with_no_layer": 0.071}, "r2SCAN": {"vacuum_step_hafnia_less_silica_eV": -0.993, "slab_gap_eV": 3.052, "highest_filled_state_shares": {"O": 0.95, "Si": 0.0, "Hf": 0.04, "Nb": 0.01}, "lowest_empty_state_shares": {"O": 0.32, "Si": 0.0, "Hf": 0.05, "Nb": 0.62}, "threshold_shift_V": -0.527, "largest_force_left_eV_per_angstrom": 0.155, "dopants": {"Nb": {"effective_coordination_number": 4.81, "oxygen_bond_angstrom": 1.929, "share_of_its_oxygens_on_Si": 0.12, "share_of_its_oxygens_on_Hf": 0.72}}, "Si_O_Si_bridges": 45, "oxygens_on_one_Si": 6, "O_O_bonds": 0}, "structure_from_the_learned_potentials": {"cell_angstrom": [10.5, 10.5, 30.0], "elements": "O Si O Si O O O Si O O Si Si O O Si Si O Si O Si O O O O O O Si O O Si Si O Si O O O O O O O O O Si O Si Si Si Si O O O O O O O O Si Si O O O O Si Si O O Si O O O O Si O O Hf O Hf O O O O O O O Hf Hf O Hf O O O O O O O O O O O Hf O Hf O O O Hf Hf O Hf O Hf O O O O Hf O O O O O Hf Hf Hf O Hf O Hf O O O O O Hf Hf O Hf Hf Hf O Hf O Hf O O O O Nb Nb O Nb O O O Nb Nb O O O O Nb O O Nb O O O O O O Nb O", "tags": "1001101011100111000101100011100111001000000110010111100010001011001111101211211111111112221221112222222121112221222121212221111122212112222111221111111111111111111111111111", "positions_angstrom": [[5.782, 1.113, 12.479], [8.084, 5.656, 6.674], [2.458, 1.23, 7.871], [2.181, 1.425, 14.049], [4.015, 6.014, 9.992], [4.621, 7.228, 5.58], [2.12, 3.138, 9.968], [8.967, 0.831, 7.259], [4.085, 7.159, 12.268], [5.888, 8.24, 10.591], [2.319, 1.996, 11.106], [7.81, 8.662, 6.876], [7.625, 8.585, 8.509], [8.515, 6.642, 10.781], [3.112, 6.296, 11.324], [6.671, 9.274, 9.633], [8.011, 5.58, 8.303], [2.859, 3.557, 5.842], [8.404, 7.239, 6.348], [8.204, 6.3, 12.339], [5.014, 1.647, 7.317], [8.459, 4.723, 12.636], [1.655, 2.121, 12.608], [6.356, 9.006, 6.244], [0.539, 3.223, 8.039], [4.599, 8.04, 8.043], [5.503, 2.24, 11.351], [8.907, 4.174, 10.201], [9.188, 7.189, 13.289], [5.016, 5.669, 5.994], [3.93, 6.607, 8.469], [7.497, 10.314, 10.563], [1.238, 7.382, 9.3], [2.603, 5.07, 12.289], [9.648, 1.973, 6.31], [4.716, 5.544, 7.571], [1.671, 0.704, 10.342], [10.43, 6.488, 9.027], [6.643, 5.344, 5.91], [5.637, 10.237, 8.833], [2.336, 6.854, 8.227], [2.965, 3.714, 7.453], [6.07, 1.26, 8.464], [8.618, 2.0, 11.708], [5.525, 7.86, 12.128], [10.417, 3.417, 6.52], [4.815, 8.59, 6.514], [8.59, 0.352, 11.624], [9.85, 0.458, 8.553], [9.988, 10.249, 11.066], [7.471, 5.43, 18.55], [1.348, 8.708, 17.071], [1.798, 7.102, 10.81], [3.967, 4.629, 5.247], [7.546, 1.38, 7.817], [0.984, 8.976, 9.118], [5.04, 0.144, 13.582], [3.644, 0.997, 6.728], [3.87, 9.921, 6.298], [9.304, 4.615, 6.29], [3.892, 2.238, 11.4], [1.226, 3.705, 5.538], [9.039, 5.708, 9.55], [8.124, 3.556, 11.522], [8.76, 9.914, 6.471], [3.258, 1.998, 5.482], [0.379, 10.372, 9.711], [5.397, 9.158, 13.05], [5.913, 2.104, 9.796], [3.006, 2.715, 14.718], [8.302, 10.134, 13.056], [2.073, 2.758, 8.405], [10.074, 8.202, 19.234], [3.295, 9.174, 22.932], [6.604, 0.462, 16.778], [8.55, 5.205, 20.866], [1.543, 8.06, 23.217], [2.388, 5.161, 20.173], [3.696, 7.324, 18.578], [0.883, 1.181, 14.97], [6.365, 0.532, 18.812], [10.234, 5.406, 19.014], [3.595, 5.244, 15.106], [4.935, 5.346, 20.483], [3.142, 0.805, 20.715], [3.319, 6.866, 20.57], [5.03, 2.768, 21.063], [10.293, 0.147, 24.32], [8.542, 4.244, 24.746], [5.041, 4.244, 24.753], [5.162, 0.154, 20.98], [8.545, 1.439, 24.695], [1.545, 9.498, 24.744], [5.101, 7.878, 21.06], [3.38, 0.365, 13.669], [10.329, 2.725, 19.515], [10.292, 9.174, 22.931], [8.542, 9.496, 24.746], [5.042, 6.687, 24.696], [3.294, 5.394, 24.322], [10.29, 1.397, 22.735], [3.295, 0.144, 24.323], [1.54, 6.688, 24.689], [10.397, 0.494, 18.163], [1.539, 1.44, 24.692], [10.092, 1.015, 20.543], [10.151, 6.814, 20.566], [7.208, 4.167, 15.956], [6.793, 0.145, 24.322], [3.295, 3.924, 22.931], [8.541, 2.809, 23.22], [1.523, 7.621, 21.09], [6.789, 3.925, 22.932], [3.295, 1.398, 22.74], [5.043, 9.495, 24.749], [0.008, 5.325, 16.965], [6.788, 6.648, 22.74], [8.349, 0.15, 20.536], [6.79, 9.176, 22.93], [7.234, 2.995, 18.917], [10.292, 6.647, 22.736], [8.542, 8.06, 23.22], [6.791, 5.393, 24.324], [3.193, 9.224, 17.318], [8.479, 2.648, 21.107], [10.017, 9.113, 17.561], [7.897, 9.156, 17.365], [5.427, 9.328, 19.445], [1.546, 4.246, 24.746], [3.294, 6.648, 22.738], [5.046, 1.438, 24.698], [8.41, 7.684, 21.162], [8.544, 6.686, 24.69], [10.273, 1.797, 16.651], [6.833, 6.393, 20.614], [10.294, 3.922, 22.931], [5.043, 8.057, 23.221], [1.544, 2.809, 23.218], [10.294, 5.394, 24.319], [9.133, 6.837, 16.867], [6.797, 1.456, 20.555], [1.904, 5.753, 17.23], [5.042, 2.807, 23.223], [6.791, 1.399, 22.738], [3.519, 1.984, 19.0], [8.424, 1.151, 16.309], [7.138, 7.902, 15.307], [8.897, 3.916, 19.473], [3.663, 3.801, 20.07], [3.197, 0.615, 16.623], [7.305, 7.326, 17.225], [5.468, 2.327, 16.888], [6.477, 3.515, 11.673], [9.544, 3.626, 17.219], [3.675, 6.244, 16.95], [2.349, 4.462, 14.11], [0.768, 4.854, 14.918], [6.708, 6.87, 12.653], [3.582, 7.735, 15.948], [4.152, 4.243, 18.023], [3.398, 2.361, 17.139], [5.76, 0.307, 14.987], [9.777, 9.136, 15.372], [8.497, 8.659, 14.268], [5.701, 6.099, 16.931], [5.305, 9.296, 17.359], [3.433, 9.753, 19.286], [6.672, 7.702, 19.065], [1.652, 2.926, 17.038], [1.323, 0.116, 20.835], [6.327, 4.126, 17.414], [2.264, 2.73, 20.968]]}, "structure_after_r2SCAN": {"cell_angstrom": [10.5, 10.5, 30.0], "elements": "O Si O Si O O O Si O O Si Si O O Si Si O Si O Si O O O O O O Si O O Si Si O Si O O O O O O O O O Si O Si Si Si Si O O O O O O O O Si Si O O O O Si Si O O Si O O O O Si O O Hf O Hf O O O O O O O Hf Hf O Hf O O O O O O O O O O O Hf O Hf O O O Hf Hf O Hf O Hf O O O O Hf O O O O O Hf Hf Hf O Hf O Hf O O O O O Hf Hf O Hf Hf Hf O Hf O Hf O O O O Nb Nb O Nb O O O Nb Nb O O O O Nb O O Nb O O O O O O Nb O", "tags": "1001101011100111000101100011100111001000000110010111100010001011001111101211211111111112221221112222222121112221222121212221111122212112222111221111111111111111111111111111", "positions_angstrom": [[5.979, 1.174, 12.331], [8.084, 5.656, 6.674], [2.458, 1.23, 7.871], [2.589, 1.665, 14.062], [4.12, 6.124, 10.003], [4.621, 7.228, 5.58], [2.128, 3.111, 9.977], [8.967, 0.831, 7.259], [4.148, 7.431, 12.261], [6.004, 8.366, 10.684], [2.412, 1.944, 11.083], [7.81, 8.662, 6.876], [7.625, 8.585, 8.509], [8.454, 6.686, 10.732], [3.248, 6.482, 11.321], [6.731, 9.336, 9.641], [8.011, 5.58, 8.303], [2.859, 3.557, 5.842], [8.404, 7.239, 6.348], [8.259, 6.398, 12.324], [5.014, 1.647, 7.317], [8.512, 4.819, 12.625], [1.839, 1.952, 12.606], [6.356, 9.006, 6.244], [0.539, 3.223, 8.039], [4.599, 8.04, 8.043], [5.593, 2.324, 11.28], [8.977, 4.229, 10.196], [9.384, 7.308, 13.082], [5.016, 5.669, 5.994], [3.93, 6.607, 8.469], [7.602, 10.423, 10.471], [1.242, 7.386, 9.305], [2.936, 5.203, 12.283], [9.648, 1.973, 6.31], [4.716, 5.544, 7.571], [1.766, 0.67, 10.282], [10.43, 6.488, 9.027], [6.643, 5.344, 5.91], [5.637, 10.237, 8.833], [2.336, 6.854, 8.227], [2.965, 3.714, 7.453], [6.07, 1.26, 8.464], [8.688, 2.105, 11.678], [5.659, 8.018, 12.231], [10.417, 3.417, 6.52], [4.815, 8.59, 6.514], [8.668, 0.475, 11.551], [9.85, 0.458, 8.553], [10.07, 10.338, 11.051], [8.306, 6.104, 18.342], [2.153, 9.384, 16.733], [1.856, 7.138, 10.806], [3.967, 4.629, 5.247], [7.546, 1.38, 7.817], [0.984, 8.976, 9.118], [5.42, 0.334, 13.62], [3.644, 0.997, 6.728], [3.87, 9.921, 6.298], [9.304, 4.615, 6.29], [3.988, 2.231, 11.315], [1.226, 3.705, 5.538], [9.033, 5.745, 9.544], [8.178, 3.654, 11.517], [8.76, 9.914, 6.471], [3.258, 1.998, 5.482], [0.429, 10.396, 9.68], [5.647, 9.29, 13.19], [5.991, 2.195, 9.731], [3.485, 3.05, 14.372], [8.445, 10.267, 12.993], [2.073, 2.758, 8.405], [10.792, 8.652, 18.693], [4.192, 9.958, 22.681], [7.395, 1.048, 16.549], [9.403, 5.944, 20.627], [2.44, 8.844, 22.967], [3.248, 5.906, 20.033], [4.466, 7.977, 18.336], [1.47, 1.615, 15.213], [7.312, 1.188, 18.577], [11.122, 6.005, 18.841], [4.357, 5.593, 15.064], [5.802, 6.1, 20.24], [3.988, 1.5, 20.527], [4.177, 7.633, 20.333], [5.893, 3.527, 20.823], [11.191, 0.931, 24.07], [9.44, 5.029, 24.496], [5.938, 5.028, 24.503], [6.041, 0.921, 20.746], [9.442, 2.223, 24.445], [2.443, 10.283, 24.494], [5.986, 8.621, 20.83], [3.787, 0.562, 13.853], [11.08, 3.253, 18.988], [11.19, 9.958, 22.68], [9.439, 10.28, 24.496], [5.94, 7.471, 24.446], [4.192, 6.178, 24.072], [11.188, 2.181, 22.485], [4.192, 0.928, 24.072], [2.437, 7.472, 24.439], [11.185, 0.978, 18.12], [2.436, 2.224, 24.442], [10.954, 1.685, 20.287], [11.01, 7.546, 20.281], [7.886, 4.802, 15.736], [7.691, 0.929, 24.072], [4.193, 4.709, 22.681], [9.439, 3.593, 22.97], [2.366, 8.385, 20.799], [7.686, 4.71, 22.682], [4.192, 2.182, 22.49], [5.941, 10.279, 24.499], [0.772, 6.022, 16.778], [7.685, 7.432, 22.49], [9.202, 0.871, 20.416], [7.688, 9.96, 22.68], [8.017, 3.698, 18.732], [11.19, 7.431, 22.486], [9.439, 8.844, 22.97], [7.689, 6.178, 24.074], [3.978, 9.82, 17.18], [9.438, 3.396, 20.825], [10.803, 9.784, 17.134], [8.661, 9.761, 16.926], [6.296, 10.052, 19.255], [2.443, 5.03, 24.496], [4.192, 7.432, 22.488], [5.944, 2.222, 24.448], [9.32, 8.443, 20.898], [9.442, 7.47, 24.44], [11.012, 2.531, 16.836], [7.699, 7.117, 20.403], [11.192, 4.707, 22.68], [5.94, 8.842, 22.971], [2.442, 3.593, 22.968], [11.191, 6.178, 24.069], [9.832, 7.384, 16.478], [7.677, 2.18, 20.313], [2.669, 6.504, 17.015], [5.94, 3.591, 22.972], [7.689, 2.184, 22.488], [4.303, 2.675, 18.834], [9.232, 1.818, 16.303], [7.66, 8.286, 15.165], [9.713, 4.63, 19.219], [4.498, 4.536, 19.881], [3.922, 1.264, 16.602], [8.073, 7.894, 17.056], [6.207, 2.951, 16.68], [6.528, 3.621, 11.624], [10.18, 4.414, 17.06], [4.448, 6.867, 16.698], [2.968, 4.863, 14.15], [1.38, 5.404, 14.829], [6.769, 6.93, 12.716], [4.424, 8.372, 15.734], [4.944, 4.886, 17.864], [4.185, 3.011, 16.979], [6.336, 0.75, 14.858], [10.503, 9.495, 14.948], [9.064, 8.87, 14.114], [6.468, 6.693, 16.843], [6.083, 9.964, 17.216], [4.275, 10.374, 19.162], [7.557, 8.433, 18.857], [2.457, 3.693, 16.8], [2.186, 0.813, 20.659], [7.078, 4.75, 17.226], [3.065, 3.454, 20.758]]}, "run_times": ["melt and quench of 2 cells with the learned potential PET-MAD, 64 runs (172 atoms): 2,460 to 5,323 s each on 4 vCPUs (AMD EPYC, Intel Xeon).", "r²SCAN relaxation, 128 runs (172 atoms): 103 to 619 s each on 16 vCPUs (AMD EPYC, Intel Xeon).", "HSE06 single point, 4 runs (172 atoms): 422 to 573 s each on 16 vCPUs (AMD EPYC)."]}